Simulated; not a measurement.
{"formula": "Bi2O3", "space_group": "P2_1/c", "property": "barrier to an ion's migration", "of": {"ion": "O", "charge": -2, "mechanism": "vacancy", "path": "the easiest that leads in all three directions"}, "method": {"name": "r²SCAN in a supercell, on paths from nudged elastic bands in the learned potential PET-MAD", "program": "The DFT code, with UPET 0.3.1 and ASE 3.30 for the paths", "known_error": "For doubly charged ions in crystals without moments we have compared only four barriers with measurements, which plain r²SCAN missed by 0.1 to 0.3 eV, three of them too low."}, "notes": ["The barrier is the least energy, above the lowest form of one isolated vacancy, at which the hops that were found join into one network in three directions. The energy to make the vacancy, its binding to other defects, and zero-point motion are left out.", "The supercell has 80 atoms and repeats every 11.1 Å, with the crystal's lattice held. The vacancy is made by removing O²⁻, against a uniform background charge, so no polaron goes with it.", "The potential's own values come from structures that the learned potential PET-MAD relaxed and DFT didn't. The potential was trained on r²SCAN, and has no notion of charge.", "An element's sites are numbered in the order in which the structure lists them.", "Fixed settings of the search for hops, unless a run says otherwise: BFGS relaxes the defect's forms to 0.015 eV/Å or for 150 steps, whichever comes first. A band starts with 5 to 9 images between its ends, and has springs of 1 eV/Å² and the improved tangent. FIRE moves it to 0.3 eV/Å or for 25 steps, and then, with its top image climbing and looser limits for the others, to 0.04 eV/Å or for 80 steps. A band that passes a resting place is split there. A top image that hasn't settled is then moved on its own, by BFGS. A hop is given up if its ends relax to other places, if over 0.12 eV/Å is left on its top image, or if an atom jumps over 2.2 Å between images. In a larger cell BFGS relaxes each form and saddle to 0.01 eV/Å or for 110 steps, with a saddle kept from moving along its band. Any band still running 120 minutes into the search is stopped, and so is any relaxation at 180 minutes.", "Fixed settings of DFT's correction of a hop: it takes up to 10 quasi-Newton steps, which start from the potential's force constants and move no atom over 0.2 Å. They end once the next is predicted to change the energy by under 0.02 eV, or 0.06 after the last that is allowed, and that change is added. A saddle whose first forces reach 0.15 eV/Å (rms) is also tested by a step off it, if any step is left.", "The values leave out spin–orbit coupling.", "The remaining notes are on the crystal's structure and ground state.", "With spin–orbit coupling a gap in r²SCAN is usually too narrow, so it needn't be nearer the real one than the gap without."], "caution": "Some of these results are doubtful; see the notes after them.", "structure": {"cell": {"a": 5.869, "b": 8.224, "c": 7.514, "beta": 112.92}, "sites": [["Bi", "4e", 0.0239, 0.1822, 0.3624], ["Bi", "4e", 0.4588, 0.5418, 0.723], ["O", "4e", 0.2321, 0.5287, 0.991], ["O", "4e", 0.265, 0.5478, 0.373], ["O", "4e", 0.2771, 0.1964, 0.2086]], "relaxed_in": "r²SCAN", "starting_structure": "a measured one from the Crystallography Open Database"}, "values": {"barrier_in_all_three_directions_eV": 1.04, "hops_calculated_in_DFT": [{"between": "O1 and O1", "length_Å": 2.82, "saddle_above_the_lowest_form_eV": 0.76}, {"between": "O3 and O2", "length_Å": 3.22, "saddle_above_the_lowest_form_eV": 0.86}, {"between": "O3 and O2", "length_Å": 3.15, "direction": "along ⟨021⟩", "saddle_above_the_lowest_form_eV": 1.04}], "energy_above_the_lowest_form_eV": {"O3": 0.0, "O2": 0.28}, "neighbours_of_the_moving_ion": {"at_the_limiting_saddle": "2 Bi at 2.18 to 2.21 Å and 3 O at 2.74 to 3.09 Å", "nearest_other_atom_there": "Bi at 2.87 Å", "nearest_Bi_there_had_they_not_moved": "2.06 Å", "nearest_Bi_when_it_is_on_its_lattice_site": "3 at 2.15 to 2.43 Å"}, "by_the_learned_potential_alone": {"barrier_in_all_three_directions_without_size_correction_eV": 0.96, "energies_along_the_limiting_hop_without_size_correction_eV": [0.0, 0.19, 0.68, 0.96, 0.65, 0.25, 0.33, 0.49, 0.43, 0.4], "limiting_hop_bows_by_Å": 0.3}}, "ground_state": {"method": "r²SCAN", "program": "dft", "energy_above_hull_meV_per_atom": 0, "magnetic_order": "none"}, "notes_on_the_results": {"notes": ["As the potential relaxes it in this supercell, without DFT, the vacancy is lowest at O3. It is 0.25 eV higher at O2 and 0.42 eV higher at O1.", "The path also needs 2 other kinds of hop, with lower saddles, which this calculation left to the potential.", "The barrier isn't corrected for the strain between the defect and its periodic copies, which is often worth 0.1 eV. The potential's correction, from a cell of 320 atoms (16.4 Å), wasn't applied, since its energies, on structures that it relaxed and DFT didn't, shift there against each other by up to 0.15 eV, which for an anion's vacancy may come from a change of its charge in the potential, and not from strain. By a sum over point charges, the charge's interaction with its copies makes the barrier too high by about 0.4 eV divided by the static permittivity, which wasn't calculated.", "In the potential, and before any correction for the cell's size, the limiting hop has a resting place on the way, 0.71 eV below the saddle.", "On the potential's vacancy and saddle, r²SCAN found forces of 0.10 eV/Å (rms). Relaxing them in r²SCAN moved atoms by up to 0.13 Å. That took 1 step for the vacancy and 1 step for the saddle.", "The easiest path, which crosses the crystal along [1 0 −1], takes 0.86 eV, by a calculation that rests partly on structures which only the potential relaxed.", "In the supercell the potential has 0.90 eV for the saddle that limits its own easiest path, and on the same structures, with no atom moved, a second potential, PET-OMat, has 0.65 eV.", "The search follows a limited number of forms and hops, and can miss a lower path. Of 18 candidate hops, 9 were followed to a saddle.", "The remaining notes are on the crystal's structure and ground state.", "Without spin–orbit coupling, a wide gap in r²SCAN of an oxide of Bi is typically within about 10% of the measured edge of absorption."]}, "run_times": {"this_property": ["The learned potential PET-MAD, relaxations and nudged elastic bands for a vacancy's hops (79 atoms, at least 9 paths, minima and saddles relaxed again with 319 atoms): 8.2 min on 16 vCPUs (Intel Xeon).", "The learned potential PET-MAD, finite-difference Hessian to precondition DFT's steps, 5 runs (79 atoms): 49 to 59 s each on 4 vCPUs (AMD EPYC), summing to 4.6 min.", "r²SCAN single point, 10 runs (79 atoms, 1 k-point, charged cell): 25 to 33 s each on 4 vCPUs (AMD EPYC), summing to 5.1 min.", "Together these used 2.8 vCPU-hours."]}}